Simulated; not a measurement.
{"formula": "ThNI", "space_group": "P4/nmm", "property": "self-trapping of a carrier as a small polaron", "of": {"carrier": "hole"}, "method": {"name": "r²SCAN+rVV10 supercell at one k-point, searched from several distortions in PBEsol, with the carrier's self-interaction avoided by taking its energy from an orbital of the distorted, neutral cell and its forces from a run with a twentieth of it, and corrected for the cell's size", "program": "VASP 6.6.1, with our DFT code for the permittivities, and pydefect 0.10.1 for the correction", "known_error": "In 34 cases in oxides and halides, of which only three were free holes, it agreed with measurement on whether a carrier traps itself."}, "notes": ["The remaining notes are on the crystal's structure and ground state.", "The gap in r²SCAN+rVV10 is typically 20 to 30% too narrow, by our tests.", "With spin–orbit coupling a gap in r²SCAN+rVV10 is usually too narrow, so it needn't be nearer the real one than the gap without."], "caution": "Some of these results are doubtful; see the notes after them.", "structure": {"origin_choice": 2, "cell": {"a": 4.108, "c": 9.267}, "sites": [["Th", "2c", 0.25, 0.25, 0.1227], ["N", "2a", 0.75, 0.25, 0], ["I", "2c", 0.25, 0.25, 0.6643]], "relaxed_in": "r²SCAN+rVV10", "starting_structure": "a calculated one from the Materials Project"}, "values": {"trapping_energy_eV": null}, "ground_state": {"method": "r²SCAN+rVV10", "program": "our DFT code", "energy_above_hull_meV_per_atom": 0, "magnetic_order": "none"}, "notes_on_the_results": {"notes": ["The supercell has 48 atoms, and its images lie 11.6 Å apart. In that cell, at one k-point, VASP relaxed five starting distortions with PBEsol, and then with r²SCAN+rVV10 the lowest that stayed localised and the likeliest that didn't. In r²SCAN+rVV10, at that k-point, the undistorted cell's highest filled orbital is 65% on N and 34% on Th, counting only what lies within spheres about the atoms. The hole's level is the energy of the highest filled orbital of the distorted, neutral cell.", "The numbers below aren't settled, and the hole may not be trapped at all, since it is spread over many atoms, and bound only by the correction for the cell's size.", "A localised hole gains only 0.02 eV over a free one at the valence-band top, which is too little to tell whether it traps itself. Its level lies 0.62 eV above that edge, and the distortion costs 0.60 eV of that. In this small cell the hole is on the verge of spreading out, so these numbers are for the lowest-energy structure in which it stayed localised. The true polaron may be a little wider, with a slightly different energy, and its level's depth is less certain than usual.", "23% of its orbital is on one N, with 21% in all on two more N nearby. The first N's 4 bonds to Th, of 2.35 Å, lengthen by between 0.05 and 0.09 Å.", "These energies already include pydefect's correction for the cell's small size, mostly for the ions' polarisation beyond it. It lowers the hole's energy by 0.21 eV and deepens its level by 0.38 eV, but those parts depend on the supercell, and only the totals belong to the crystal. The correction uses a high-frequency permittivity of 4.9 to 6.1 by axis, and a static permittivity of 7 to 22 by axis.", "Starting from a distortion around Th or I didn't leave the hole there in PBEsol. Spin–orbit coupling is left out, which on Th could change the trapping energy by a tenth of an eV or more.", "Hopping barrier: 0.00 eV, too small to resolve, since the hole's energy is about as low at a hop's midpoint as at its ends. The hop that was calculated, between equivalent sites, moves the hole 2.90 Å. Tunnelling is left out. In our tests on holes in halides this method's barriers were on average 0.1 eV below measured ones, and at worst 0.3 below, and their order was no guide to the measured order."]}, "run_times": {"this_property": ["Our DFT code, r²SCAN single point, 2 runs (6 atoms): 3 s (64 k-points) and 8 s (256 k-points) on 4 vCPUs (Intel Xeon).", "Our DFT code, r²SCAN single point with band energies, 2 runs (6 atoms, 64 k-points): 4 s (bands at 10 k-points) and 9 s (bands at 55 k-points) on 4 vCPUs (Intel Xeon).", "Our DFT code, r²SCAN DFPT Γ-point phonons, permittivity and Born charges with their ground state (6 atoms, 64 k-points, 64-point k-mesh for the field's response in a reduced basis): 2.0 min on 4 vCPUs (Intel Xeon).", "pydefect, finite-size charge corrections, 9 runs: 2 to 4 s each on 4 vCPUs (AMD EPYC), summing to 26 s."]}}